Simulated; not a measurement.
{"formula": "NiNb4S8", "space_group": "P6_3/mmc", "property": "surface energy and work function", "of": {"face": "(0 0 0 1)", "terminations": ["Ni, with 4 S at 1.44 Å beneath it as cut", "4 S, with 4 Nb at 1.56 Å beneath it as cut"]}, "method": {"name": "r²SCAN on a slab", "program": "dft", "known_error": "In our r²SCAN tests on four faces of Fe and Ni, work functions were 0.25 to 1.0 eV too low, and Fe's mean surface energy matched measurement; other magnets' are untested."}, "notes": ["The slab was started in the crystal's magnetic order, and no other was tried at the face.", "The surface stress is rough: in our test on one face of a metal, it went from 0.8 to 1.9 N/m with the mesh and the thickness.", "The moments are sizes, for each element's outermost atoms, however deep those lie. Each is within a sphere whose radius is about 0.4 of its atom's shortest bond, so a change in that bond at the face changes the value by that alone.", "The cut breaks 7.7 Ni–S (2.42 Å) and 2.6 Ni–Nb (3.00 Å) bonds per nm², for the two new faces together.", "The slab's two sides differ, so its energy and stress are their means, and any pair of numbers is in the order of the terminations.", "The slab is bare and stoichiometric. A learned potential (PET-OMat) chose its cut and starting positions, from which r²SCAN relaxed it, with its middle held. A reconstruction may have been missed, and no other thickness was tried.", "The remaining notes are on the crystal's structure and ground state.", "Without a U, r²SCAN can turn an insulating sulfide or selenide with moments into a metal, as r²SCAN did GaV₄S₈ in our tests, though most such metals had no gap in HSE06 either.", "r²SCAN can give a metal moments that are too large, or that the real one lacks, and can choose the wrong order."], "values": {"mean_surface_energy_J_per_m2": 0.49, "work_function_eV": [4.37, 6.15], "mean_tensile_surface_stress_averaged_over_directions_N_per_m": -0.2, "outer_atoms_move_out_from_slab_middle_A": [{"Ni": -0.41}, {"S": -0.01}], "moment_within_spheres_of_topmost_atoms_μB": [{"Ni": 0.8}, {"Ni": 1.23}], "their_moment_within_spheres_in_the_crystal_μB": [{"Ni": 1.23}, {"Ni": 1.23}]}, "structure": {"cell": {"a": 6.692, "c": 11.988}, "sites": [["Ni", "2a", 0, 0, 0], ["Nb", "2b", 0, 0, 0.25], ["Nb", "6h", 0.493, 0.986, 0.25], ["S", "4f", "1/3", "2/3", 0.1166], ["S", "12k", 0.1667, 0.3334, 0.6209]], "relaxed_in": "r²SCAN", "starting_structure": "a calculated one from the Materials Project", "slab": {"atoms": 26, "thickness_A": 12.0, "surface_cell": {"a": 6.69, "b": 6.69, "gamma": 120.0}}}, "ground_state": {"method": "r²SCAN", "program": "dft", "energy_above_hull_meV_per_atom": 0, "magnetic_order": "ferromagnetic"}, "notes_on_the_results": {"notes": ["Another cut of this face gives 0.46 J/m²."]}, "run_times": {"this_property": ["The learned potential PET-OMat, first guess at the structure, which DFT may not use (26 atoms): 8 s on 4 vCPUs (Intel Xeon).", "The learned potential PET-OMat, screening and relaxations of candidate slabs, 4 runs: from 70 s (at most 96 atoms, 1 face) to 7.5 min (at most 154 atoms, 9 faces) on 16 vCPUs, summing to 12 min.", "r²SCAN relaxation in a fixed cell, 4 runs (spin-polarised, cell with vacuum): from 37 s (26 atoms, 36 k-points, 4 steps) to 5.7 min (52 atoms, 18 k-points, 8 steps) on 16 vCPUs (AMD EPYC), summing to 12 min.", "r²SCAN single point, 8 runs (spin-polarised): from 44 s (26 atoms, 486 k-points) to 4.5 min (52 atoms, 36 k-points, cell with vacuum) on 16 vCPUs (AMD EPYC), summing to 19 min.", "Together these used 12 vCPU-hours.", "These runs were for 4 cuts of its faces together."]}}